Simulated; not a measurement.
{"material": "amorphous SiO₂/largely crystalline HfO₂ with an oxide layer of 50% Mo and 50% Y", "family": "dipole layers between amorphous silica and largely crystalline hafnia", "design": {"dopant": "Y", "codopant": "Mo", "share": 50}, "added_cations_1e14_per_cm2": {"Mo": 3.63, "Y": 3.63}, "method": "Learned potentials made this structure. NEP89 quenched the two films, and PET-MAD relaxed them, and then, with every mass set to 25 u, melted the middle of the stack at 5000 K, held it at 3200 K for 4.5 ps, cooled it to 1400 K in 9 ps and then to 100 K, and relaxed it. r²SCAN at 500 eV (PAW, Γ point, dipole correction) then relaxed it for up to 12 steps, towards 0.12 eV/Å. Atoms tagged 0 stayed where the potentials put them, and those tagged 2 moved as one body. The undoped stacks' and crystalline oxides' values were calculated beforehand in the DFT code, with the same PAW files. A threshold shift is the vacuum step of a blank, which is the same stack with a layer of HfO₂, less this stack's.", "check_against_measurements": "This method missed its check: for six elements, differences between mean shifts were 0.32 V off, where 0.25 was allowed and predicting no change gives 0.44. That supports a large change's direction, and not its size. The other quantities are unchecked. No measured shift was compared for Mo. Measured with Y alone, in other stacks: −0.14 V for 0.1 nm of its oxide, and −0.22 V for 0.7 nm (Zheng et al., IEEE Transactions on Electron Devices, 2022).", "limits": "There is no silicon channel, gate metal or fixed charge, and the layer was put at the interface by hand. The potentials have no explicit long-range electrostatics. PET-MAD's energies favour large dipoles more than r²SCAN's do, so it probably exaggerates differences between layers. The slab's free faces can set its gap. The melt's height is fixed by an assumed volume for each oxide, which the added thickness mostly repeats.", "note": "This is one small glass. Its step scatters from glass to glass by 0.6 to 1.2 V, depending on the layer, so only the mean of many is a prediction. A state's shares are as the DFT code divides it among the atoms, and another division would give other shares.", "zero_of_the_shifts": "The blank only adds HfO₂ to HfO₂, which should shift nothing, yet its vacuum step lies 0.26 ± 0.05 V from that of the stack with no layer, for an unknown cause. So the zero of these shifts is unsure by about that much, and those from the blank were mostly more negative than the measured ones. This layer's mean shift is negative from the blank and positive from the stack with no layer, so the calculation doesn't show which way it moves a threshold.", "threshold_shift_of_all_cells_V": {"mean": -0.226, "standard_error": 0.074, "cells": 128, "mean_from_the_stack_with_no_layer": 0.039}, "r2SCAN": {"vacuum_step_hafnia_less_silica_eV": -1.433, "slab_gap_eV": 2.357, "highest_filled_state_shares": {"O": 0.95, "Si": 0.0, "Hf": 0.04, "Y": 0.0, "Mo": 0.0}, "lowest_empty_state_shares": {"O": 0.4, "Si": 0.01, "Hf": 0.0, "Y": 0.02, "Mo": 0.56}, "threshold_shift_V": -0.344, "largest_force_left_eV_per_angstrom": 0.099, "dopants": {"Mo": {"effective_coordination_number": 3.99, "oxygen_bond_angstrom": 1.781, "share_of_its_oxygens_on_Si": 0.24, "share_of_its_oxygens_on_Hf": 0.35}, "Y": {"effective_coordination_number": 5.54, "oxygen_bond_angstrom": 2.284, "share_of_its_oxygens_on_Si": 0.24, "share_of_its_oxygens_on_Hf": 0.52}}, "Si_O_Si_bridges": 42, "oxygens_on_one_Si": 12, "O_O_bonds": 0}, "structure_from_the_learned_potentials": {"cell_angstrom": [10.5, 10.5, 31.0], "elements": "O O Si O Si Si Si O O O O Si O O O O O O O Si O Si O Si O Si Si O O Si O Si O O O O O Si O O Si O Si Si O O Si O O O O Si Si O O O Si O Si O O O O O O O O Si O Si Si O O O O O Hf O O Hf Hf Hf O O Hf O O O O O Hf O O Hf Hf Hf Hf O O O O O Hf O Hf O O O Hf O O O O O O O Hf Hf Hf Hf Hf O Hf Hf O O O O O O Hf O O Hf O O O Hf O O Hf O O O O O O O O Y O Mo O Y O Y O Mo O Mo Mo O O Y O O O O O O", "tags": "10101110010010010110101010010010010000111011101000000100111001110110001011212111111121122221121212111121122121122222111111212111111121111221111111111111111111111111111111", "positions_angstrom": [[3.424, 1.332, 10.266], [4.858, 1.587, 7.917], [5.113, 7.014, 9.716], [4.294, 5.002, 6.995], [9.322, 2.123, 12.677], [0.688, 10.072, 12.813], [5.562, 7.51, 17.173], [9.667, 4.363, 6.4], [8.791, 8.791, 8.543], [1.861, 7.03, 13.191], [9.619, 6.216, 8.063], [8.195, 3.984, 7.02], [5.959, 8.333, 10.132], [8.882, 0.385, 5.448], [7.023, 5.058, 6.664], [9.501, 3.042, 11.32], [2.601, 3.229, 6.184], [1.61, 10.202, 11.474], [7.129, 2.68, 10.465], [2.325, 1.642, 6.284], [10.477, 2.681, 16.894], [7.65, 1.052, 6.294], [6.198, 4.8, 12.817], [9.894, 7.629, 8.799], [6.262, 9.384, 12.676], [5.708, 5.776, 7.252], [1.197, 8.036, 6.524], [9.811, 6.22, 12.75], [0.794, 8.129, 8.121], [0.125, 5.529, 6.969], [4.046, 9.609, 11.408], [8.999, 10.402, 8.549], [2.305, 1.253, 7.888], [1.682, 0.348, 16.692], [0.942, 1.291, 5.542], [7.701, 0.554, 7.846], [5.988, 5.991, 8.84], [3.509, 1.893, 8.794], [6.23, 0.331, 10.548], [7.418, 7.031, 12.014], [5.973, 6.351, 12.29], [0.524, 9.231, 5.671], [5.617, 9.504, 11.171], [3.067, 0.405, 11.531], [5.807, 2.314, 14.304], [8.339, 3.732, 8.617], [0.303, 7.315, 13.499], [3.242, 3.494, 8.804], [4.696, 9.592, 7.36], [5.389, 7.23, 6.59], [7.774, 2.646, 6.241], [4.857, 0.524, 6.659], [4.173, 8.086, 7.268], [8.331, 5.189, 10.698], [3.883, 7.493, 8.762], [3.593, 0.827, 5.676], [8.38, 3.678, 10.237], [3.296, 1.299, 12.85], [8.872, 6.49, 11.47], [1.544, 5.079, 7.629], [6.196, 0.616, 5.761], [7.919, 1.271, 12.455], [10.415, 0.984, 12.782], [9.734, 7.359, 10.395], [0.556, 6.672, 5.903], [8.85, 0.525, 10.063], [4.879, 6.222, 11.097], [10.387, 0.167, 6.028], [2.803, 8.039, 6.407], [2.924, 4.26, 7.399], [7.545, 1.165, 10.854], [10.269, 0.291, 7.639], [6.628, 4.374, 19.043], [8.602, 0.95, 22.715], [6.085, 4.472, 23.728], [7.559, 6.09, 21.151], [1.81, 6.218, 24.705], [5.041, 6.226, 22.139], [7.188, 7.961, 19.427], [1.537, 6.004, 20.986], [2.989, 7.836, 18.747], [6.806, 2.292, 19.099], [3.094, 0.984, 21.02], [8.456, 7.956, 22.737], [9.496, 0.969, 24.483], [9.321, 0.204, 16.023], [10.259, 8.645, 17.782], [6.084, 0.971, 23.735], [8.282, 2.719, 24.829], [3.14, 7.97, 24.666], [6.973, 6.224, 23.11], [3.752, 4.468, 14.431], [7.391, 2.719, 17.111], [1.811, 9.715, 24.708], [3.981, 8.034, 22.646], [6.974, 2.72, 23.11], [1.969, 2.752, 20.768], [8.28, 6.214, 24.825], [6.21, 4.696, 15.688], [10.098, 6.547, 20.828], [10.088, 9.48, 20.67], [5.126, 1.051, 19.006], [9.497, 4.47, 24.47], [4.15, 9.888, 14.468], [7.696, 4.844, 17.272], [3.136, 0.967, 24.656], [0.059, 2.712, 23.766], [5.207, 7.183, 13.432], [6.974, 9.721, 23.113], [8.529, 4.308, 22.639], [2.578, 6.236, 22.837], [8.279, 9.715, 24.836], [0.058, 6.217, 23.769], [0.058, 9.715, 23.778], [6.083, 7.971, 23.737], [0.771, 4.465, 25.542], [4.051, 4.469, 22.852], [4.092, 1.019, 22.849], [6.029, 9.638, 19.614], [9.065, 4.65, 20.482], [3.289, 1.039, 18.068], [0.493, 4.188, 20.913], [9.496, 7.97, 24.478], [8.724, 8.0, 20.714], [3.138, 4.471, 24.654], [4.63, 8.172, 20.267], [0.518, 1.312, 21.108], [2.541, 9.722, 22.81], [1.331, 2.63, 14.547], [8.892, 2.799, 19.717], [2.653, 1.092, 14.731], [5.027, 9.774, 22.23], [0.77, 0.97, 25.552], [8.993, 0.909, 20.637], [6.966, 6.732, 17.124], [9.141, 2.804, 14.166], [3.13, 4.551, 20.949], [1.809, 2.716, 24.703], [0.769, 7.964, 25.55], [5.34, 9.012, 17.79], [1.595, 10.012, 20.932], [4.981, 2.768, 22.348], [1.537, 10.054, 14.179], [2.559, 2.778, 22.841], [2.414, 9.825, 19.028], [1.38, 4.924, 15.967], [10.218, 0.715, 18.689], [9.156, 5.43, 18.563], [4.907, 7.625, 15.686], [5.724, 6.217, 19.954], [2.229, 7.987, 20.969], [5.543, 8.921, 14.336], [7.061, 2.108, 21.123], [7.634, 1.443, 15.397], [4.554, 6.579, 18.08], [2.776, 6.614, 15.021], [9.233, 4.864, 15.917], [0.165, 3.642, 15.534], [3.867, 1.565, 16.266], [0.022, 10.321, 17.26], [5.428, 4.024, 14.301], [6.771, 9.728, 15.274], [1.747, 6.298, 19.034], [0.231, 6.551, 17.167], [2.299, 7.649, 16.901], [7.479, 9.74, 21.178], [0.2, 7.231, 15.105], [7.642, 0.434, 19.033], [10.27, 8.745, 12.845], [2.393, 2.538, 18.849]]}, "structure_after_r2SCAN": {"cell_angstrom": [10.5, 10.5, 31.0], "elements": "O O Si O Si Si Si O O O O Si O O O O O O O Si O Si O Si O Si Si O O Si O Si O O O O O Si O O Si O Si Si O O Si O O O O Si Si O O O Si O Si O O O O O O O O Si O Si Si O O O O O Hf O O Hf Hf Hf O O Hf O O O O O Hf O O Hf Hf Hf Hf O O O O O Hf O Hf O O O Hf O O O O O O O Hf Hf Hf Hf Hf O Hf Hf O O O O O O Hf O O Hf O O O Hf O O Hf O O O O O O O O Y O Mo O Y O Y O Mo O Mo Mo O O Y O O O O O O", "tags": "10101110010010010110101010010010010000111011101000000100111001110110001011212111111121122221121212111121122121122222111111212111111121111221111111111111111111111111111111", "positions_angstrom": [[3.436, 1.338, 10.272], [4.858, 1.587, 7.917], [5.138, 7.043, 9.704], [4.294, 5.002, 6.995], [9.432, 2.118, 12.692], [0.791, 10.065, 12.876], [5.796, 7.456, 17.166], [9.667, 4.363, 6.4], [8.791, 8.791, 8.543], [1.977, 7.002, 13.21], [9.619, 6.216, 8.063], [8.195, 3.984, 7.02], [6.02, 8.356, 10.062], [8.882, 0.385, 5.448], [7.023, 5.058, 6.664], [9.591, 3.013, 11.314], [2.601, 3.229, 6.184], [1.702, 10.17, 11.534], [7.203, 2.701, 10.52], [2.325, 1.642, 6.284], [10.74, 2.657, 16.959], [7.65, 1.052, 6.294], [6.288, 4.75, 12.716], [9.894, 7.629, 8.799], [6.324, 9.309, 12.635], [5.708, 5.776, 7.252], [1.197, 8.036, 6.524], [9.906, 6.231, 12.765], [0.794, 8.129, 8.121], [0.125, 5.529, 6.969], [4.117, 9.589, 11.357], [8.999, 10.402, 8.549], [2.305, 1.253, 7.888], [1.864, 0.314, 16.75], [0.942, 1.291, 5.542], [7.701, 0.554, 7.846], [5.988, 5.991, 8.84], [3.509, 1.893, 8.794], [6.29, 0.361, 10.593], [7.498, 7.003, 11.977], [6.056, 6.322, 12.265], [0.524, 9.231, 5.671], [5.687, 9.498, 11.141], [3.15, 0.386, 11.539], [5.931, 2.3, 14.316], [8.339, 3.732, 8.617], [0.425, 7.292, 13.534], [3.242, 3.494, 8.804], [4.696, 9.592, 7.36], [5.389, 7.23, 6.59], [7.774, 2.646, 6.241], [4.857, 0.524, 6.659], [4.173, 8.086, 7.268], [8.492, 5.184, 10.685], [3.883, 7.493, 8.762], [3.593, 0.827, 5.676], [8.462, 3.672, 10.24], [3.433, 1.242, 12.873], [8.976, 6.493, 11.478], [1.544, 5.079, 7.629], [6.196, 0.616, 5.761], [8.016, 1.274, 12.489], [10.501, 0.963, 12.8], [9.805, 7.388, 10.402], [0.556, 6.672, 5.903], [8.887, 0.529, 10.062], [4.922, 6.286, 11.105], [10.387, 0.167, 6.028], [2.803, 8.039, 6.407], [2.924, 4.26, 7.399], [7.615, 1.18, 10.893], [10.269, 0.291, 7.639], [6.807, 4.333, 19.107], [8.723, 0.869, 22.817], [6.204, 4.401, 23.832], [7.714, 6.043, 21.259], [1.929, 6.147, 24.808], [5.172, 6.183, 22.21], [7.455, 7.886, 19.457], [1.717, 5.952, 21.051], [3.168, 7.785, 18.796], [6.993, 2.252, 19.19], [3.254, 0.909, 21.125], [8.575, 7.894, 22.852], [9.614, 0.898, 24.586], [9.48, 0.248, 16.114], [10.426, 8.625, 17.797], [6.202, 0.9, 23.839], [8.4, 2.648, 24.933], [3.258, 7.899, 24.77], [7.092, 6.153, 23.213], [3.965, 4.491, 14.526], [7.573, 2.662, 17.181], [1.929, 9.644, 24.812], [4.115, 7.953, 22.854], [7.092, 2.649, 23.214], [2.126, 2.683, 20.858], [8.398, 6.142, 24.929], [6.548, 4.654, 15.602], [10.276, 6.498, 20.948], [10.26, 9.419, 20.769], [5.328, 0.979, 19.034], [9.616, 4.399, 24.574], [4.274, 9.804, 14.479], [7.899, 4.763, 17.335], [3.254, 0.896, 24.76], [0.177, 2.64, 23.87], [5.341, 7.101, 13.471], [7.092, 9.65, 23.217], [8.657, 4.249, 22.742], [2.698, 6.173, 22.949], [8.397, 9.644, 24.939], [0.176, 6.146, 23.873], [0.176, 9.644, 23.882], [6.201, 7.9, 23.84], [0.889, 4.394, 25.646], [4.174, 4.403, 22.953], [4.216, 0.944, 22.964], [6.279, 9.576, 19.553], [9.239, 4.604, 20.582], [3.469, 0.99, 18.125], [0.66, 4.134, 21.001], [9.614, 7.899, 24.582], [8.893, 7.946, 20.83], [3.256, 4.4, 24.758], [4.872, 8.197, 20.18], [0.69, 1.239, 21.207], [2.638, 9.632, 22.918], [1.52, 2.592, 14.577], [9.062, 2.743, 19.844], [2.841, 1.045, 14.775], [5.118, 9.67, 22.424], [0.888, 0.899, 25.655], [9.168, 0.856, 20.753], [7.172, 6.635, 17.146], [9.298, 2.796, 14.189], [3.275, 4.487, 21.048], [1.928, 2.645, 24.806], [0.888, 7.893, 25.654], [5.717, 8.99, 17.71], [1.785, 9.935, 21.001], [5.101, 2.696, 22.464], [1.631, 10.072, 14.247], [2.684, 2.717, 22.942], [2.596, 9.77, 19.085], [1.595, 4.895, 16.011], [10.43, 0.66, 18.785], [9.339, 5.358, 18.652], [5.108, 7.577, 15.698], [5.936, 6.214, 19.998], [2.484, 7.916, 21.029], [5.696, 8.871, 14.336], [7.197, 2.068, 21.223], [7.789, 1.434, 15.407], [4.762, 6.585, 18.102], [2.938, 6.607, 15.032], [9.456, 4.818, 16.0], [0.386, 3.612, 15.587], [4.048, 1.501, 16.324], [0.197, 10.311, 17.322], [5.624, 4.024, 14.282], [6.942, 9.732, 15.197], [1.899, 6.267, 19.096], [0.402, 6.519, 17.211], [2.479, 7.607, 16.943], [7.586, 9.655, 21.269], [0.352, 7.183, 15.14], [7.879, 0.416, 19.13], [10.38, 8.734, 12.923], [2.599, 2.478, 18.944]]}, "run_times": ["melt and quench of 2 cells with the learned potential PET-MAD, 64 runs (170 atoms): 2,051 to 5,493 s each on 4 vCPUs (AMD EPYC, Intel Xeon).", "r²SCAN relaxation, 128 runs (170 atoms): 131 to 1,350 s each on 16 vCPUs (AMD EPYC, Intel Xeon).", "HSE06 single point, 4 runs (170 atoms): 487 to 845 s each on 16 vCPUs (AMD EPYC, Intel Xeon)."]}